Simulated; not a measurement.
{"formula": "GaSe", "space_group": "P6_3/mmc", "property": "effective masses", "method": {"name": "r²SCAN+rVV10 without spin–orbit coupling or phonons, as the bare bands' conductivity masses, averaged over each edge's carriers at 300 K", "program": "The DFT code and BoltzTraP2 26.3.1", "known_error": "In our tests against HSE06 with spin–orbit coupling, r²SCAN's mean masses were 8% off for the electrons of 12 semiconductors and 13% off for the holes of nine, which were mostly too light."}, "notes": ["A carrier's mass is the harmonic mean over directions.", "The distance to the next band is the least at one k-point, among the states within 0.1 eV of the edge.", "The remaining notes are on the crystal's structure and ground state.", "The gap in r²SCAN+rVV10 is typically 20 to 30% too narrow, by our tests."], "structure": {"cell": {"a": 3.754, "c": 16.118}, "sites": [["Ga", "4f", "1/3", "2/3", 0.1746], ["Se", "4f", "1/3", "2/3", 0.6027]], "relaxed_in": "r²SCAN+rVV10", "starting_structure": "a measured one from the Crystallography Open Database"}, "values": {"electron_mass_mₑ": 0.33, "electron_masses_by_direction_mₑ": {"in the ab plane": 0.29, "along c": 0.45}, "electron_density_of_states_mass_mₑ": 0.6, "effective_density_of_conduction_states_at_300_K_per_cm3": 1.2e+19, "conduction_bottom_at": "Γ", "distance_to_the_next_conduction_band_eV": 0.03, "hole_mass_mₑ": 0.38, "hole_masses_by_direction_mₑ": {"in the ab plane": 1.6, "along c": 0.15}, "hole_density_of_states_mass_mₑ": 0.73, "effective_density_of_valence_states_at_300_K_per_cm3": 1.6e+19, "valence_top_at": "Γ", "distance_to_the_next_valence_band_eV": 1.07}, "measured": ["Measured: electron mass 1.6 m_e (hexagonal, along c).", "Measured: electron mass 0.5 m_e (hexagonal, in the basal plane).", "Measured: hole mass 0.2 m_e (hexagonal, along c).", "Measured: hole mass 0.8 m_e (hexagonal, in the basal plane)."], "ground_state": {"method": "r²SCAN+rVV10", "program": "dft", "energy_above_hull_meV_per_atom": 0, "magnetic_order": "none"}, "run_times": {"this_property": ["r²SCAN+rVV10 single point with band energies (8 atoms, 72 k-points, bands at 32 k-points): 5 s on 4 vCPUs (AMD EPYC).", "r²SCAN+rVV10 single point with band energies, 5 runs (8 atoms, 72 k-points): from 6 s (bands at 129 k-points) to 14 s (bands at 320 k-points) on 16 vCPUs, summing to 50 s.", "BoltzTraP2, band interpolation and Boltzmann transport (8 atoms, 5 bands, 487 irreducible k-points): 28 s on 4 vCPUs (Intel Xeon).", "Together these used 16 vCPU-minutes."]}}